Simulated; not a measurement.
{"formula": "CdAlSbS", "space_group": "R3m", "property": "doping limits", "method": {"name": "r²SCAN+rVV10 supercells of the charged native defects, at one k-point, corrected for their size, and set against HSE06's band edges", "program": "VASP 6.6.1, with our DFT code for the band edges and the permittivity, and pydefect 0.10.1 for the correction", "known_error": "Where two crystals' limits differed by 0.75 eV or more, the one with the lower value had reached the higher measured carrier density in 26 of 26 p-type pairs, mostly against three oxides, and 36 of 47 n-type ones, and in wide gaps the limits can be too hopeful by 0.7 eV or more."}, "notes": ["The limits are from vacancies of Cd, Al, Sb and S; interstitial Cd, Al, Sb and S; the antisites S on Sb, S on Cd, S on Al, Sb on Cd, Sb on Al, Cd on S, Cd on Sb, Al on S, Al on Cd, Sb on S, Cd on Al and Al on Sb. Net charges are in brackets, with any spin. With its electrons paired, each is taken at its usual charges, or, if it has none, at growing charges of both signs, up to one that is too great for it, and beyond 4 only as far as its ions' full charges lead. Unpaired electrons are tried where one of those states has a level for them. A listed state needn't be the defect's stable one anywhere in the gap, and at a high charge may include carriers that the host traps beside it. The supercell has 48 atoms, and its images lie 11.2 Å apart. There, at one mean-value k-point, away from Γ, VASP relaxed 110 defect structures with PBEsol, and then, with r²SCAN+rVV10, each defect's best at each charge that it held. A relaxation stops, often at its first step in the second functional, once it is predicted to gain under 4 meV more in the first or 8 meV in the second, and that gain is counted. One that runs out of steps may have up to 50 meV left. The size correction (after Kumagai and Oba) uses a static permittivity of 10.4 to 10.7 by axis.", "A limit is the Fermi level at which the first of these native defects costs nothing, and says nothing of whether a dopant dissolves or is shallow.", "The remaining notes are on the crystal's structure and ground state.", "Without spin–orbit coupling, a narrow gap in r²SCAN+rVV10 of a compound of Sb, Te, Hg or Tl can be too wide as well as too narrow.", "With spin–orbit coupling a gap in r²SCAN+rVV10 is usually too narrow, so it needn't be nearer the real one than the gap without."], "values": {"host_band_gap_eV": 1.05, "p_type_limit_above_valence_band_eV": 0.17, "n_type_limit_below_conduction_band_eV": 0.06, "growth_for_these_limits": "the only one that competing phases leave"}, "structure": {"cell": {"a": 4.267, "c": 20.548}, "sites": [["Cd", "3a", 0, 0, 0], ["Al", "3a", 0, 0, 0.4883], ["Sb", "3a", 0, 0, 0.8657], ["S", "3a", 0, 0, 0.3769]], "relaxed_in": "r²SCAN+rVV10", "starting_structure": "a calculated one, made by putting other elements into a structure from the Materials Project or the Crystallography Open Database and relaxing it with the learned potential PET-OMat"}, "ground_state": {"method": "r²SCAN+rVV10", "program": "our DFT code", "energy_above_hull_meV_per_atom": 36, "magnetic_order": "none"}, "notes_on_the_results": {"notes": ["Aligned by the mean electrostatic potential, HSE06's valence-band top lies 0.22 eV below r²SCAN+rVV10's, and its conduction-band bottom 0.21 eV above r²SCAN+rVV10's, whose gap is 0.62 eV with the supercell's settings. These values leave out spin–orbit coupling, which narrows the ground state's gap by 0.20 eV. The chemical potentials are bounded by the crystal's competing phases, calculated in our DFT code with r²SCAN+rVV10 at 0 K. Any lower form of its own formula is ignored. These energies put the crystal 36 meV per atom above its competing phases of other formulas, so it is taken as level with them, which narrows the chemical potentials' range or fixes them.", "p-type limit: 0.17 eV, counted from the valence-band top into the gap. With the Fermi level there, Al on Cd (+) costs nothing. By HSE06's edges that is too near the edge to tell whether p-type doping is hindered. This is with chemical potentials, counted from the elements at 0 K, of 0.00 eV for Cd, −0.31 eV for Al, −0.16 eV for Sb and −1.89 eV for S, in equilibrium with elemental Cd, solid Al₂S₃ from the Materials Project, solid AlSb from the Materials Project and solid CdSb from the Materials Project.", "In that growth, with the Fermi level at the valence-band top, the formation energies, in the order in which the donors would pin it, are −0.17 eV for Al on Cd (+), 0.09 eV for S on Sb (+), 0.86 eV for interstitial Cd (2+), 1.66 eV for interstitial Al (3+), 1.12 eV for Sb on Al (2+), 1.24 eV for Cd on S (2+), 1.49 eV for the S vacancy (2+), 2.83 eV for Cd on Sb (3+), 1.89 eV for interstitial Al (2+, spin 1/2), 2.88 eV for Al on S (3+), 2.93 eV for the Sb vacancy (3+), 3.10 eV for interstitial Sb (3+), 2.54 eV for Cd on Sb (2+, spin 1/2), 2.79 eV for Al on S (2+, spin 1/2), 2.98 eV for interstitial Sb (2+, spin 1/2), 1.63 eV for Cd on S (+, spin 1/2), 1.64 eV for Sb on Al (+, spin 1/2), 4.99 eV for S on Al (3+), 1.86 eV for Sb on Cd (+), 4.13 eV for S on Al (2+, spin 1/2), 2.60 eV for Cd on Sb (+), 2.76 eV for Al on S (+, spin 1), 2.81 eV for the Sb vacancy (+), 3.16 eV for interstitial Sb (+) and 3.60 eV for S on Al (+). Where a defect costs more at a greater charge, by these energies it never takes that charge with the Fermi level in the gap. Al on Cd (+) has 3 S at 2.35 Å and 1 Sb at 2.68 Å, where Cd had 3 S at 2.62 Å and 1 Sb at 2.76 Å.", "n-type limit: 0.06 eV, counted from the conduction-band bottom into the gap. With the Fermi level there, Sb on S (−) costs nothing. By HSE06's edges that is too near the edge to tell whether n-type doping is hindered. This is in the same growth.", "In that growth, with the Fermi level at the conduction-band bottom, the formation energies, in the order in which the acceptors would pin it, are −0.06 eV for Sb on S (−), 0.92 eV for the Cd vacancy (2−), 0.49 eV for Cd on Al (−), 1.54 eV for the S vacancy (2−), 2.45 eV for the Al vacancy (3−), 2.07 eV for the Al vacancy (2−, spin 1/2), 3.77 eV for Al on S (3−), 3.80 eV for the Sb vacancy (3−), 2.65 eV for Cd on S (2−), 2.77 eV for Al on Sb (2−), 2.87 eV for Al on S (2−, spin 1/2), 1.45 eV for the S vacancy (−, spin 1/2), 4.47 eV for Cd on Sb (3−), 4.66 eV for interstitial Sb (3−), 3.14 eV for interstitial S (2−), 3.41 eV for the Sb vacancy (2−, spin 1/2), 3.47 eV for Cd on Sb (2−, spin 1/2), 3.97 eV for interstitial Sb (2−, spin 1/2), 2.17 eV for the Al vacancy (−), 2.38 eV for Cd on S (−, spin 1/2), 2.62 eV for Al on S (−), 2.62 eV for Al on Sb (−, spin 1/2), 2.86 eV for interstitial Sb (−), 2.88 eV for Cd on Sb (−), 3.33 eV for the Sb vacancy (−) and 3.72 eV for interstitial S (−, spin 1/2). Where a defect costs more at a greater charge, by these energies it never takes that charge with the Fermi level in the gap. Sb on S (−) has 1 Al at 2.55 Å and 3 Cd at 2.71 Å, where S had 1 Al at 2.29 Å and 3 Cd at 2.62 Å.", "S on Cd (4+), S on Cd (2+), S on Cd (3+), S on Cd (+), Sb on Cd (3+), Sb on Cd (2+), Cd on S (4+), Cd on S (3+), Cd on Sb (5+), Cd on Sb (4+), Al on S (5+) and Al on S (4+) are left out, since each doesn't hold that charge here, and takes electrons from the valence band or from distant atoms. Cd on S (4−) and Cd on S (3−) are left out, since each doesn't hold that charge here, and gives electrons to the conduction band or to distant atoms. Whether a defect holds a charge was tested only in PBEsol or r²SCAN, so a state that is left out might be held with the Fermi level between r²SCAN's band edge and HSE06's. Both limits lie beyond r²SCAN's own band edges, so such a state could pin the Fermi level sooner. A hole or an electron in a wide orbital that is made of a band's own states is taken to move with that band's edge from r²SCAN to HSE06. The formation energies above include that change, which is 0.22 eV for interstitial S (−, spin 1/2)."]}, "run_times": {"this_property": ["Our DFT code, r²SCAN single point, 2 runs (4 atoms): 5 s (108 k-points) and 8 s (392 k-points) on 4 vCPUs.", "Our DFT code, r²SCAN single point with band energies, 4 runs (4 atoms, 242 k-points): from 4 s (bands at 12 k-points) to 12 s (bands at 150 k-points) on 4 vCPUs, summing to 28 s.", "Our DFT code, HSE06 single point with band energies (4 atoms, 196 k-points, bands at 1 k-point): 20 s on 16 vCPUs (AMD EPYC 9R45).", "Our DFT code, r²SCAN single point with band energies (4 atoms, 196 k-points, bands at 4 k-points): 3 s on 4 vCPUs (Intel Xeon 6975P-C).", "Our DFT code, r²SCAN DFPT Γ-point phonons, permittivity and Born charges with their ground state (4 atoms, 392 k-points, further k-points of its own for the field's response): 3.9 min on 4 vCPUs (Intel Xeon Platinum 8259CL).", "pydefect, finite-size charge corrections, 162 runs: 1 to 3 s each on 4 vCPUs (AMD EPYC), summing to 5.8 min.", "Its runs, timed or not, include those on the perfect crystal, and any on an element, but not those behind its hull of competing phases."]}}